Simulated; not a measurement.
{"formula": "Sn2TeSe6", "space_group": "C2/m", "property": "point defect", "of": {"defect": "interstitial H"}, "method": {"name": "r²SCAN+rVV10 supercell at one k-point, searched from several starting structures in PBEsol, corrected for its size, and set against HSE06's band edges", "program": "VASP 6.6.1, with our DFT code for the band edges and the permittivity, and pydefect 0.10.1 for the correction", "known_error": "Hydrogen's levels were 0.07 eV from measured ones on average in eight semiconductors; formation energies were 0.5 eV off for Schottky and Frenkel pairs, nearly all in halides, and a like calculation of neutral oxygen vacancies was 0.8 eV off."}, "notes": ["Charges from +1 to −1 were calculated, in a supercell of 54 atoms whose images lie 11.6 Å apart. There, at one mean-value k-point, away from Γ, VASP relaxed twelve defect structures with PBEsol, and then, with r²SCAN+rVV10, the best at each charge that the defect held. A relaxation stops, often at its first step in the second functional, once it is predicted to gain under 4 meV more in the first or 8 meV in the second, and that gain is counted. One that runs out of steps may have up to 50 meV left. The size correction (after Kumagai and Oba) uses a static permittivity of 9 to 66 by axis.", "H₂ is taken as no richer than at 1000 K and 1 bar, and all else is at 0 K.", "Only its likeliest places were calculated, so a lower one may have been missed. Only the nearest neighbours are listed, so longer bonds may be left out."], "caution": "The crystal's structure or ground state is in some doubt; see the notes after the results.", "structure": {"cell": {"a": 16.674, "b": 3.864, "c": 7.734, "beta": 103.06}, "sites": [["Sn", "4i", 0.3327, 0, 0.6649], ["Te", "2a", 0, 0, 0], ["Se", "4i", 0.1725, 0, 0.0898], ["Se", "4i", 0.166, 0, 0.5824], ["Se", "4i", 0.5002, 0, 0.7376]], "relaxed_in": "r²SCAN+rVV10", "starting_structure": "a calculated one from the Alexandria database"}, "values": {"host_band_gap_eV": 0.59, "stable_charges": [1, 0], "transition_levels": [{"charges": "+1/0", "above_valence_band_eV": 0.58, "below_conduction_band_eV": 0.01, "kind": "shallow donor"}], "formation_energy_with_fermi_level_at_valence_band_top_eV": {"+1": 0.86, "0": 1.44, "-1": 2.44}, "formation_energy_with_fermi_level_in_mid_gap_eV": 1.15, "growth_for_these_energies": {"favours_the_defect": "most", "chemical_potentials_from_elements_at_0_K_eV": {"H": -0.71}, "in_equilibrium_with": ["H₂ gas at 1000 K and 1 bar"]}}, "ground_state": {"method": "r²SCAN+rVV10", "program": "our DFT code", "energy_above_hull_meV_per_atom": 8, "magnetic_order": "none"}, "notes_on_the_results": {"notes": ["Aligned by the mean electrostatic potential, HSE06's valence-band top lies 0.12 eV below r²SCAN+rVV10's, and its conduction-band bottom 0.16 eV above r²SCAN+rVV10's, whose gap is 0.31 eV with the supercell's settings. These values leave out spin–orbit coupling, which hardly changes the ground state's gap. Unless it is said below, a deep level stays put while those edges move, so its depth changes by that edge's shift.", "The level (+1/0) is shallow: no deeper state of its electron was found by a search that began in PBEsol, and a hydrogen-like model with a calculated band mass of 0.36 free-electron masses binds it by under 0.01 eV. No negative state was found to be stable in the gap (though the crossing (+1/−1) lies only 0.20 eV inside the conduction band).", "At a charge of +1, it has 1 Se at 1.49 Å.", "At a charge of −1 it or the atoms near it can rearrange, but the best such structure that was found misses being stable by 0.41 eV where it comes nearest: it has 1 Se at 1.52 Å.", "The remaining notes are on the crystal's structure and ground state.", "In r²SCAN+rVV10, a gap as narrow as this crystal's is often half the real one, or less."]}, "run_times": {"this_property": ["Our DFT code, r²SCAN single point, 2 runs (9 atoms): 8 s (36 k-points) and 15 s (160 k-points) on 4 vCPUs (AMD EPYC).", "Our DFT code, r²SCAN single point with band energies (9 atoms, 96 k-points, bands at 170 k-points): 19 s on 16 vCPUs (AMD EPYC).", "Our DFT code, r²SCAN single point with band energies (9 atoms, 96 k-points, bands at 53 k-points): 19 s on 4 vCPUs (AMD EPYC).", "Our DFT code, HSE06 single point with band energies (9 atoms, 80 k-points, bands at 6 k-points): 4.0 min on 16 vCPUs (Intel Xeon).", "Our DFT code, r²SCAN single point with band energies (9 atoms, 96 k-points, bands at 4 k-points): 20 s on 4 vCPUs (Intel Xeon).", "Our DFT code, r²SCAN DFPT Γ-point phonons, permittivity and Born charges with their ground state (9 atoms, 96 k-points, 288-point k-mesh for the density and further k-points of its own for the field's response): 4.3 min on 16 vCPUs (Intel Xeon).", "pydefect, finite-size charge corrections, 13 runs: 2 to 4 s each on 4 vCPUs (AMD EPYC), summing to 30 s.", "Its runs, timed or not, include those on the perfect crystal, and any on an element, but not those behind its hull of competing phases."]}}